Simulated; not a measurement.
{"formula": "LuVO4", "space_group": "I4_1/a", "property": "point defect", "of": {"defect": "F on O's site"}, "method": {"name": "r²SCAN supercell at one k-point, searched from several starting structures in PBEsol, corrected for its size, and set against HSE06's band edges", "program": "VASP 6.6.1, with our DFT code for the band edges and the permittivity, and pydefect 0.10.1 for the correction", "known_error": "Twenty donors' levels were 0.15 eV from measured ones on average, but the seven deeper than 0.1 eV were 0.4 off and the worst 1.4; formation energies were 0.5 eV off for Schottky and Frenkel pairs, nearly all in halides, and a like calculation of neutral oxygen vacancies was 0.8 eV off."}, "notes": ["Charges from +1 to −1 were calculated, in a supercell of 60 atoms whose images lie 9.6 Å apart. There, at one mean-value k-point, away from Γ, VASP relaxed ten defect structures with PBEsol, and then, with r²SCAN, the best at each charge that the defect held. A relaxation stops, often at its first step in the second functional, once it is predicted to gain under 4 meV more in the first or 8 meV in the second, and that gain is counted. One that runs out of steps may have up to 50 meV left. The size correction (after Kumagai and Oba) uses a static permittivity of 12.2 to 17.7 by axis.", "Only the nearest neighbours are listed, so longer bonds may be left out. In such a compound of V, HSE06's gap may be too wide as well as too narrow, and the levels' depths err with it. The edges' error also passes into the formation energies of charged states, and of those with a shallow or localised carrier.", "The remaining notes are on the crystal's structure and ground state.", "A real form can lie above another if it is made at high pressure or temperature. DFT can also misrank two forms, as r²SCAN puts rutile above anatase, and hcp Co above bcc.", "In our tests on thirteen oxides of pentavalent V, the gap in r²SCAN was from 13% narrower than the measured one to 30% wider, and more often wider."], "caution": "Some of these results are doubtful; see the notes after them.", "values": {"host_band_gap_eV": 4.17, "stable_charges": [1, 0], "transition_levels": [{"charges": "+1/0", "above_valence_band_eV": 2.78, "below_conduction_band_eV": 1.39}], "formation_energy_with_fermi_level_at_valence_band_top_eV": {"+1": -2.19, "0": 0.59}, "formation_energy_with_fermi_level_in_mid_gap_eV": -0.11, "growth_for_these_energies": {"favours_the_defect": "most", "chemical_potentials_from_elements_at_0_K_eV": {"F": -3.92, "O": -2.74}, "in_equilibrium_with": ["solid V₃O₅ from the Materials Project", "solid Lu₃O₂F₅ from the Materials Project"]}, "unpaired_electrons": {"+1": 0, "0": 1}, "capture_of_a_carrier": {"charge_before": 0, "captures": "hole", "zero_phonon_line_eV": 2.78, "relaxation_energy_eV": 0.89, "mean_phonon_energy_meV": 76, "huang_rhys_factor": null, "classical_barrier_to_nonradiative_capture_eV": 1.01, "emission_peak_if_radiative_eV": 1.9, "emission_width_at_300_K_eV": 0.64}}, "structure": {"origin_choice": 2, "cell": {"a": 4.97, "c": 10.991}, "sites": [["Lu", "4a", 0, 0.25, 0.125], ["V", "4b", 0, 0.25, 0.625], ["O", "16f", 0.1502, 0.006, 0.2938]], "relaxed_in": "r²SCAN", "starting_structure": "a calculated one from the Materials Project"}, "ground_state": {"method": "r²SCAN", "program": "our DFT code", "energy_above_hull_meV_per_atom": 21, "magnetic_order": "none"}, "notes_on_the_results": {"notes": ["Aligned by the mean electrostatic potential, HSE06's valence-band top lies 0.71 eV below r²SCAN's, and its conduction-band bottom 0.56 eV above r²SCAN's, whose gap is 2.91 eV with the supercell's settings. Unless it is said below, a deep level stays put while those edges move, so its depth changes by that edge's shift.", "At a charge of +1, it has 1 V at 1.87 Å and 2 Lu at 2.33 to 2.42 Å, where O had 1 V at 1.72 Å and 2 Lu at 2.30 to 2.34 Å. At a charge of 0, with one unpaired electron and 85% of the atoms' spin on one V, it has 1 V at 2.06 Å and 2 Lu at 2.30 to 2.42 Å, where O had 1 V at 1.72 Å and 2 Lu at 2.30 to 2.34 Å.", "At a charge of 0 the defect can capture a hole from the valence-band top, which frees 2.78 eV. The atoms then move, by 3.9 amu^½ Å in mass-weighted distance, and give 0.89 eV to phonons, so the emission peaks at 1.90 eV. Of that relaxation, 0.24 eV is the correction for the cell's size, mostly for the ions' polarisation beyond it. The motion and its forces are only those within the cell. By the forces that set off that motion, the phonons' mean energy is 76 meV, and so the Huang–Rhys factor is 12. That makes the band 0.61 eV wide at half its height in the cold, and 0.64 eV at 300 K. The two states' parabolas cross 1.0 eV up, which is the classical barrier to capture without light. Any error in HSE06's gap passes into these energies. Stiff modes rule the phonons' mean energy, and far softer ones the atoms' motion, so that Huang–Rhys factor can't be trusted. The hole is taken from its band's edge, though by this method it first traps itself in this crystal, by 0.23 eV, which would lower the zero-phonon line by as much. In our tests in GaN, this method's emission peaks were 0.15 to 0.9 eV too low.", "At a charge of −1 the extra electrons spread widely from each of the search's usual starting structures that settled in PBEsol, whose conduction band lies too low. So three distorted starting structures were relaxed again at a k-point where that band lies 0.11 eV higher. None gave a settled structure with those electrons localised in the gap. A DX centre isn't ruled out.", "With the Fermi level at the valence-band top, the formation energy is 6.04 eV at a charge of −1. By these runs that charge is never stable, and in a larger cell the defect may not keep it.", "F₂ and O₂ are taken as no richer than at 1000 K and 1 bar, and all else is at 0 K. With the Fermi level less than 2.19 eV above the valence-band top its energy is below zero, so it would form until it had pushed the Fermi level back.", "The remaining notes are on the crystal's structure and ground state.", "The crystal's relaxation began in space group C2/c with 12 atoms in the primitive cell, and ended within 0.03 Å of the higher symmetry of space group I4_1/a.", "The crystal lies 21 meV per atom above another structure of this formula, a measured one (COD 9013518) in space group I4_1/amd."]}, "run_times": {"this_property": ["Our DFT code, r²SCAN single point (12 atoms, 75 k-points): 6 s on 4 vCPUs (AMD EPYC).", "Our DFT code, HSE06 single point with band energies (12 atoms, 75 k-points, bands at 2 k-points): 39 s on 16 vCPUs (AMD EPYC).", "Our DFT code, r²SCAN single point with band energies (12 atoms, 128 k-points, bands at 4 k-points): 9 s on 4 vCPUs (AMD EPYC).", "Our DFT code, r²SCAN DFPT Γ-point phonons, permittivity and Born charges with their ground state (12 atoms, 128 k-points, further k-points of its own for the field's response): 24 s on 16 vCPUs (AMD EPYC).", "pydefect, finite-size charge corrections, 11 runs: 2 to 4 s each on 4 vCPUs, summing to 27 s.", "Its runs, timed or not, include those on the perfect crystal, and any on an element, but not those behind its hull of competing phases."]}}